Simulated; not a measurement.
{"series": "Wet etching by HF, with 2 further water molecules: Si–NHSiH₃, with OH or F on the centre", "what_changes": "the number of F groups on the centre", "about": "These values are gathered from the members' own records, and the series may have further members that aren't given here. A pair of members is compared in the methods that have both. The methods disagree on it if two put it in opposite orders, each by more than any stated margin, and it's otherwise too close to tell if one is within that margin. Signs are counted likewise. A percentage is null where the mean size is within the margin. Agreement between methods doesn't show that they're right.", "quantities": [{"quantity": "the free-energy barrier at 25 °C, in kJ/mol, as the largest rise from the separate reactants, their complex or an intermediate", "methods_and_checks": ["Each cluster is a free molecule, whose name gives the bond that breaks after a dash, or as atoms 1 and 2 of its SMILES, and one step's rate isn't a film's etch rate. The functionals' values are def2-TZVPD single points by PySCF 2.15.1, in SMD water unless another continuum is named, on B3LYP-D4's structures, which a learned potential proposed, and with B3LYP-D4's vibrations. Any CCSD(T) is Psi4 1.11's DLPNO, with MP2's correction to the basis limit and ωB97M-V's solvation. The separate reactants are the cluster alone, and the etchant with its waters, each at 1 mol/L but for water, which is pure. Every method's barrier is along the path whose top is the lowest found by ωB97M-V, though it may start from a minimum beside that path, and every method's highest free energy is on that same path, which needn't be the lowest by the other methods. These calculations missed their check against measurements. ωB97M-V's barriers are 13 kJ/mol (17%) off on average for molecules in water, and order 49 of 53 clearly different pairs rightly, but its differences are about as far off as the measured ones are large. Against films' etch rates it's 27 kJ/mol (30%) off for Si, Ge and their compounds, and 44 (54%) too low for metals' oxides. It orders only 24 of 35 clear pairs of films rightly, and wrongly makes nitride faster than silica in dilute HF, and Ge slower than Si in H₂O₂."], "members": [{"member": "Si(OH)₃–NHSiH₃", "note": "Associative.", "ωB97M-V": 56.0, "PBE0-D3(BJ)": 56.6, "r²SCAN-D4": 46.4, "LC-ωPBE-D3(BJ)": 58.7, "CCSD(T)": 65.6, "ωB97M-V in C-PCM": 59.2}, {"member": "SiF₃–NHSiH₃", "note": "Associative. Its record lists a doubt.", "ωB97M-V": 45.8, "PBE0-D3(BJ)": 41.8, "r²SCAN-D4": 41.5, "LC-ωPBE-D3(BJ)": 48.1, "CCSD(T)": 43.7, "ωB97M-V in C-PCM": 46.5}], "agreement": {"margin": 4.0, "all methods": {"on_each_member's_sign": {"agree": 2, "disagree": 0}, "on_each_pair's_order": {"agree": 1, "disagree": 0}}, "PBE0-D3(BJ) against ωB97M-V": {"on_each_member's_sign": {"agree": 2, "disagree": 0}, "on_each_pair's_order": {"agree": 1, "disagree": 0}, "mean_difference": -1.7, "mean_absolute_difference_as_percent_of_the_mean_size": 4.5, "mean_absolute_difference_in_changes_between_members_as_percent_of_their_mean_size": 45.1}, "r²SCAN-D4 against ωB97M-V": {"on_each_member's_sign": {"agree": 2, "disagree": 0}, "on_each_pair's_order": {"agree": 1, "disagree": 0}, "mean_difference": -6.95, "mean_absolute_difference_as_percent_of_the_mean_size": 13.7, "mean_absolute_difference_in_changes_between_members_as_percent_of_their_mean_size": 52.0}, "LC-ωPBE-D3(BJ) against ωB97M-V": {"on_each_member's_sign": {"agree": 2, "disagree": 0}, "on_each_pair's_order": {"agree": 1, "disagree": 0}, "mean_difference": 2.5, "mean_absolute_difference_as_percent_of_the_mean_size": 4.9, "mean_absolute_difference_in_changes_between_members_as_percent_of_their_mean_size": 3.9}, "CCSD(T) against ωB97M-V": {"on_each_member's_sign": {"agree": 2, "disagree": 0}, "on_each_pair's_order": {"agree": 1, "disagree": 0}, "mean_difference": 3.75, "mean_absolute_difference_as_percent_of_the_mean_size": 11.5, "mean_absolute_difference_in_changes_between_members_as_percent_of_their_mean_size": 114.7}, "ωB97M-V in C-PCM against ωB97M-V": {"on_each_member's_sign": {"agree": 2, "disagree": 0}, "on_each_pair's_order": {"agree": 1, "disagree": 0}, "mean_difference": 1.95, "mean_absolute_difference_as_percent_of_the_mean_size": 3.8, "mean_absolute_difference_in_changes_between_members_as_percent_of_their_mean_size": 24.5}}}, {"quantity": "the path's highest free energy above the separate reactants at 25 °C, in kJ/mol", "methods_and_checks": ["Each cluster is a free molecule, whose name gives the bond that breaks after a dash, or as atoms 1 and 2 of its SMILES, and one step's rate isn't a film's etch rate. The functionals' values are def2-TZVPD single points by PySCF 2.15.1, in SMD water unless another continuum is named, on B3LYP-D4's structures, which a learned potential proposed, and with B3LYP-D4's vibrations. Any CCSD(T) is Psi4 1.11's DLPNO, with MP2's correction to the basis limit and ωB97M-V's solvation. The separate reactants are the cluster alone, and the etchant with its waters, each at 1 mol/L but for water, which is pure. Every method's barrier is along the path whose top is the lowest found by ωB97M-V, though it may start from a minimum beside that path, and every method's highest free energy is on that same path, which needn't be the lowest by the other methods. These calculations missed their check against measurements. ωB97M-V's barriers are 13 kJ/mol (17%) off on average for molecules in water, and order 49 of 53 clearly different pairs rightly, but its differences are about as far off as the measured ones are large. Against films' etch rates it's 27 kJ/mol (30%) off for Si, Ge and their compounds, and 44 (54%) too low for metals' oxides. It orders only 24 of 35 clear pairs of films rightly, and wrongly makes nitride faster than silica in dilute HF, and Ge slower than Si in H₂O₂."], "members": [{"member": "Si(OH)₃–NHSiH₃", "ωB97M-V": 56.0, "PBE0-D3(BJ)": 56.6, "r²SCAN-D4": 46.4, "LC-ωPBE-D3(BJ)": 58.7, "CCSD(T)": 65.6, "ωB97M-V in C-PCM": 59.2}, {"member": "SiF₃–NHSiH₃", "ωB97M-V": 29.8, "PBE0-D3(BJ)": 33.8, "r²SCAN-D4": 22.9, "LC-ωPBE-D3(BJ)": 34.6, "CCSD(T)": 40.8, "ωB97M-V in C-PCM": 38.5}], "agreement": {"margin": 4.0, "all methods": {"on_each_member's_sign": {"agree": 2, "disagree": 0}, "on_each_pair's_order": {"agree": 1, "disagree": 0}}, "PBE0-D3(BJ) against ωB97M-V": {"on_each_member's_sign": {"agree": 2, "disagree": 0}, "on_each_pair's_order": {"agree": 1, "disagree": 0}, "mean_difference": 2.3, "mean_absolute_difference_as_percent_of_the_mean_size": 5.4, "mean_absolute_difference_in_changes_between_members_as_percent_of_their_mean_size": 13.0}, "r²SCAN-D4 against ωB97M-V": {"on_each_member's_sign": {"agree": 2, "disagree": 0}, "on_each_pair's_order": {"agree": 1, "disagree": 0}, "mean_difference": -8.25, "mean_absolute_difference_as_percent_of_the_mean_size": 19.2, "mean_absolute_difference_in_changes_between_members_as_percent_of_their_mean_size": 10.3}, "LC-ωPBE-D3(BJ) against ωB97M-V": {"on_each_member's_sign": {"agree": 2, "disagree": 0}, "on_each_pair's_order": {"agree": 1, "disagree": 0}, "mean_difference": 3.75, "mean_absolute_difference_as_percent_of_the_mean_size": 8.7, "mean_absolute_difference_in_changes_between_members_as_percent_of_their_mean_size": 8.0}, "CCSD(T) against ωB97M-V": {"on_each_member's_sign": {"agree": 2, "disagree": 0}, "on_each_pair's_order": {"agree": 1, "disagree": 0}, "mean_difference": 10.3, "mean_absolute_difference_as_percent_of_the_mean_size": 24.0, "mean_absolute_difference_in_changes_between_members_as_percent_of_their_mean_size": 5.3}, "ωB97M-V in C-PCM against ωB97M-V": {"on_each_member's_sign": {"agree": 2, "disagree": 0}, "on_each_pair's_order": {"agree": 1, "disagree": 0}, "mean_difference": 5.95, "mean_absolute_difference_as_percent_of_the_mean_size": 13.9, "mean_absolute_difference_in_changes_between_members_as_percent_of_their_mean_size": 21.0}}}, {"quantity": "the free energy of the whole reaction with the neutral reagent, between separate molecules with no explicit water at 25 °C, in kJ/mol", "methods_and_checks": ["Each cluster is a free molecule, whose name gives the bond that breaks after a dash, or as atoms 1 and 2 of its SMILES, and one step's rate isn't a film's etch rate. The functionals' values are def2-TZVPD single points by PySCF 2.15.1, in SMD water unless another continuum is named, on B3LYP-D4's structures, which a learned potential proposed, and with B3LYP-D4's vibrations. Any CCSD(T) is Psi4 1.11's DLPNO, with MP2's correction to the basis limit and ωB97M-V's solvation. The separate reactants are the cluster alone, and the etchant with its waters, each at 1 mol/L but for water, which is pure.", "Against eight measured equilibria, ωB97M-V's net reactions are 28 kJ/mol (109%) too favourable for the four in which HF replaces a borate's OH, and 6 (47%) off on average for the rest.", "Against the NBS tables (Wagman et al., J. Phys. Chem. Ref. Data 11, Suppl. 2, 1982), ωB97M-V in SMD hydrates a lone HF 14 kJ/mol (43%) too weakly, and a water 4 kJ/mol (16%) too strongly, which by itself makes the side with HF too high."], "members": [{"member": "Si(OH)₃–NHSiH₃", "ωB97M-V": -71.6, "PBE0-D3(BJ)": -68.0, "r²SCAN-D4": -76.7, "LC-ωPBE-D3(BJ)": -66.6, "CCSD(T)": -71.5, "ωB97M-V in C-PCM": -73.3}, {"member": "SiF₃–NHSiH₃", "ωB97M-V": -42.2, "PBE0-D3(BJ)": -39.2, "r²SCAN-D4": -49.1, "LC-ωPBE-D3(BJ)": -36.0, "CCSD(T)": -45.0, "ωB97M-V in C-PCM": -45.2}], "agreement": {"margin": 4.0, "all methods": {"on_each_member's_sign": {"agree": 2, "disagree": 0}, "on_each_pair's_order": {"agree": 1, "disagree": 0}}, "PBE0-D3(BJ) against ωB97M-V": {"on_each_member's_sign": {"agree": 2, "disagree": 0}, "on_each_pair's_order": {"agree": 1, "disagree": 0}, "mean_difference": 3.3, "mean_absolute_difference_as_percent_of_the_mean_size": 5.8, "mean_absolute_difference_in_changes_between_members_as_percent_of_their_mean_size": 2.0}, "r²SCAN-D4 against ωB97M-V": {"on_each_member's_sign": {"agree": 2, "disagree": 0}, "on_each_pair's_order": {"agree": 1, "disagree": 0}, "mean_difference": -6.0, "mean_absolute_difference_as_percent_of_the_mean_size": 10.5, "mean_absolute_difference_in_changes_between_members_as_percent_of_their_mean_size": 6.1}, "LC-ωPBE-D3(BJ) against ωB97M-V": {"on_each_member's_sign": {"agree": 2, "disagree": 0}, "on_each_pair's_order": {"agree": 1, "disagree": 0}, "mean_difference": 5.6, "mean_absolute_difference_as_percent_of_the_mean_size": 9.8, "mean_absolute_difference_in_changes_between_members_as_percent_of_their_mean_size": 4.1}, "CCSD(T) against ωB97M-V": {"on_each_member's_sign": {"agree": 2, "disagree": 0}, "on_each_pair's_order": {"agree": 1, "disagree": 0}, "mean_difference": -1.35, "mean_absolute_difference_as_percent_of_the_mean_size": 2.5, "mean_absolute_difference_in_changes_between_members_as_percent_of_their_mean_size": 9.9}, "ωB97M-V in C-PCM against ωB97M-V": {"on_each_member's_sign": {"agree": 2, "disagree": 0}, "on_each_pair's_order": {"agree": 1, "disagree": 0}, "mean_difference": -2.35, "mean_absolute_difference_as_percent_of_the_mean_size": 4.1, "mean_absolute_difference_in_changes_between_members_as_percent_of_their_mean_size": 4.4}}}]}